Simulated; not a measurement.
{"formula": "La3ZrO", "space_group": "Pm-3m", "property": "electric field gradients and quadrupole couplings", "method": {"name": "r²SCAN+rVV10", "program": "dft", "known_error": "In our tests on 74 crystals, 83 quadrupole couplings of various elements lay typically 10% from the measured ones, and within 25% four times in five, though small ones can be far off."}, "notes": ["The gradients are for atoms at rest. Vzz is the tensor's principal value of largest size. A coupling is the size of eQVzz/h, for the isotope's tabulated quadrupole moment Q (Stone, IAEA, INDC(NDS)-0833, 2021)."], "values": {"sites": {"La": {"Vzz_1e21_V_per_m2": -18.8, "asymmetry": 0.0, "Vzz_axis": "along ⟨100⟩ (towards a neighbouring O)", "isotope": "139La", "quadrupole_coupling_size_MHz": 93.6, "highest_NQR_line_MHz": 20.0}, "Zr": {"Vzz_1e21_V_per_m2": 0.0}, "O": {"Vzz_1e21_V_per_m2": 0.0}}}, "structure": {"cell": {"a": 5.065}, "sites": [["La", "3c", 0, 0.5, 0.5], ["Zr", "1a", 0, 0, 0], ["O", "1b", 0.5, 0.5, 0.5]], "relaxed_in": "r²SCAN+rVV10", "starting_structure": "a calculated one from the Alexandria database"}, "ground_state": {"method": "r²SCAN+rVV10", "program": "dft", "energy_above_hull_meV_per_atom": 87, "magnetic_order": "none"}, "notes_on_the_results": {"notes": ["Among the atoms of La, Vzz lies along 3 different directions."]}, "run_times": {"this_property": ["r²SCAN+rVV10 single point with electric field gradients, 2 runs (5 atoms): 12 s (1,458 k-points) and 18 s (3,456 k-points) on 4 vCPUs (AMD EPYC)."]}}